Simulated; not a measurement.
{"formula": "HgPdP2O7", "space_group": "C2/c", "property": "orbital make-up of the electronic states", "method": {"name": "r²SCAN, with Löwdin's projections of the states", "program": "our DFT code", "known_error": "In our tests on 61 crystals, our DFT code and VASP agreed within 0.05 eV on a centre and 1 point on a share nine times in ten, but another choice of orbitals often changes a share by 10 to 60% of itself, and typically moves a centre by 0.1 eV, or by 0.3 for an early metal's d and 0.7 for a metal's p."}, "notes": ["Our DFT code projects the states on free atoms' orbitals, made orthogonal by Löwdin's method, and our own script averages over energy, so counts and shares are approximate.", "A shell's centre is the mean energy of the middle 80% of its filled states, over all its element's atoms, and its marks are the means around their 10% and 90% points. Its count includes its share of the bonds, so a formally empty shell has one too.", "What a shell has below the lowest energy that is counted, as in the 2s bands of N, O and F, is left out, so its count can be short.", "Energies are from the valence-band top, and states are counted down to −12 eV, or −17 for Hg 5d. A shell may have gaps between its marks, so its centre is a mean and needn't be a level. Weight in a distant band can pull a mark far out, and the centre too.", "The shares of the highest filled and the lowest empty state are means over any states that are degenerate with them. Those within 0.3 eV can differ, since a flatter band nearby can outweigh that state.", "The rest of the states lies in shells that aren't named, such as most elements' outer s, or in no orbital, as between the atoms. Most metals' empty p shells aren't projected on, so their neighbours' counts and shares take in part of that weight.", "These states are calculated without spin–orbit coupling, which would split Hg 5d.", "The remaining notes are on the crystal's structure and ground state.", "In our tests on compounds of Rh, Ir, Pd, Pt or Au with oxygen or a halogen, the gap in r²SCAN was typically 30 to 50% narrower than HSE06's, which may itself be too wide."], "structure": {"cell": {"a": 14.308, "b": 4.903, "c": 8.886, "beta": 101.24}, "sites": [["Hg", "4c", 0.25, 0.25, 0], ["Pd", "4a", 0, 0, 0], ["P", "8f", 0.1011, 0.3649, 0.2761], ["O", "4e", 0, 0.5208, 0.25], ["O", "8f", 0.1047, 0.2212, 0.1247], ["O", "8f", 0.1069, 0.178, 0.4143], ["O", "8f", 0.1782, 0.4181, 0.7976]], "relaxed_in": "r²SCAN", "starting_structure": "a calculated one from the Materials Project"}, "values": {"filled_shells": {"Hg 5d": {"electrons_per_atom": 9.8, "centre_eV": -5.69, "lower_mark_eV": -7.2, "upper_mark_eV": -3.4}, "Pd 4d": {"electrons_per_atom": 8.5, "centre_eV": -1.28, "lower_mark_eV": -5.4, "upper_mark_eV": -0.1}, "P 3p": {"electrons_per_atom": 1.1, "centre_eV": -6.58, "lower_mark_eV": -9.8, "upper_mark_eV": -3.3}, "O 2p": {"electrons_per_atom": 5.0, "centre_eV": -4.35, "lower_mark_eV": -8.1, "upper_mark_eV": -1.8}}, "shares_within_0.3_eV_of_the_valence_band_top_percent": {"Pd 4d": 70, "O 2p": 25, "P 3p": 1, "the rest": 5}, "shares_within_0.3_eV_of_the_conduction_band_bottom_percent": {"Pd 4d": 55, "O 2p": 26, "P 3p": 4, "the rest": 15}, "shares_of_the_highest_filled_state_percent": {"Pd 4d": 65, "O 2p": 27, "Hg 5d": 2, "the rest": 7}, "shares_of_the_lowest_empty_state_percent": {"Pd 4d": 53, "O 2p": 22, "P 3p": 5, "Hg 5d": 1, "the rest": 20}}, "ground_state": {"method": "r²SCAN", "program": "our DFT code", "energy_above_hull_meV_per_atom": 0, "magnetic_order": "none"}, "run_times": {"this_property": ["Our DFT code, r²SCAN single point with density of states (22 atoms, 108 k-points, 1,008-point k-mesh for the density of states): 51 s on 16 vCPUs (AMD EPYC)."]}}